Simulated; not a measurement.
{"formula": "MgCu3", "space_group": "I4/mmm", "property": "optical response and colour of a metal", "method": {"name": "r²SCAN", "program": "dft", "known_error": "In our tests on 21 metals, its reflectance near 633 nm missed the measured one by 4 percentage points in the median, but by 19 to 28 in copper, TiN and AuAl₂, and in an earlier test by 38 in VN."}, "notes": ["The spectrum is that of independent particles, without local fields or spin–orbit coupling. The free electrons' damping isn't calculated, but taken as 0.1 eV. The transitions between bands are smeared by 0.1 eV, and their lifetimes, which would smooth peaks and dips, are left out.", "A reflectance is a flat surface's at normal incidence, and the colour is that of its mirror reflection in daylight. They and ε are means over polarisations. The film is free-standing and has that mean ε, and the sunlight is AM1.5G. The sphere is far smaller than the wavelength, and a value for a range is a mean over photon energy. The dip is the lowest clear local minimum from 390 to 750 nm, and its place is only rough.", "r²SCAN puts the filled d bands of Cu too high, so any transitions from them begin too low, in a true metal by some tenths of an eV.", "The lowest plasmon is taken as the first energy at which ε₁ rises through zero with an ε₂ under 2, or under 5 if that zero is sharp. The strongest peak of energy loss can lie far higher. Over 8 eV ε₁ often grazes zero, so the plasmon can be many eV wide, and another zero could have counted. Its energy hasn't been tested against measurement."], "caution": "The crystal's structure or ground state is in some doubt; see the notes after the results.", "values": {"unscreened_plasma_energy_of_free_electrons_eV": 8.63, "least_unscreened_plasma_energy_over_polarisations_eV": 8.51, "polarisation_of_plasmon_and_onset": "none, as they are those of the mean ε", "lowest_plasmon_eV": 10.22, "interband_onset_eV": null, "reflectance_percent": {"450 nm": 41, "550 nm": 71, "633 nm": 89, "650 nm": 90}, "permittivity_at_633_nm": {"ε1": -14, "ε2": 3.4}, "dip_in_reflectance": {"wavelength_nm": 450, "reflectance_percent": 41}, "interband_ε2": {"0.5 eV": 31, "0.75 eV": 31, "1 eV": 12, "1.25 eV": 6.3, "1.5 eV": 3.9, "2 eV": 2.5, "3 eV": 10, "5 eV": 5.2}, "plasmonic_quality_−ε1/ε2_at_633_nm": 4.0, "colour_CIELAB": {"L*": 88, "a*": 5, "b*": 27, "C*": 27}, "sunlight_absorbed_by_an_opaque_piece_percent": 19, "daylight_through_a_10_nm_film_percent": 54, "width_of_hyperbolic_range_eV": 0.0, "absorption_of_a_small_sphere_in_water_um2_per_um3": {"400 to 700 nm": 28, "700 to 1350 nm": 1.0}, "mean_interband_ε2_from_800_to_2500_nm": 15}, "structure": {"cell": {"a": 3.725, "c": 7.45}, "sites": [["Mg", "2a", 0, 0, 0], ["Cu", "2b", 0, 0, 0.5], ["Cu", "4d", 0, 0.5, 0.25]], "relaxed_in": "r²SCAN", "starting_structure": "a calculated one from the Alexandria database"}, "ground_state": {"method": "r²SCAN", "program": "dft", "energy_above_hull_meV_per_atom": 67, "magnetic_order": "none"}, "notes_on_the_results": {"notes": ["The free electrons' plasma energy is 8.63 eV (8.5 across c and 8.9 along c). With the transitions between bands, the lowest plasmon lies at 10.22 eV, where the mean ε₁ rises through zero and ε₂, with the free electrons' part, is 1.3.", "Up to 8 eV, the mean ε₂ of the transitions between bands has a local peak of 11 at 3.2 eV. It is already over 1 at 0.3 eV, the lowest energy that is looked at, so no onset is given. A clear window, in which it stays under 1 just above the plasmon, is looked for only where the plasmon lies under 5 eV.", "At 633 nm, depending on the polarisation, it reflects 88% across c and 91% along c, a contrast of 3 points.", "Between 0.5 and 5 eV, a small sphere of it in water absorbs with its most prominent peak at 2.45 eV, where its cross-section for each volume is 48 μm² per μm³ and ε is −4.6 + 4.8i for the polarisation that absorbs most. By 5 eV that cross-section has risen further, to 102. The sphere's plasmon needs ε₁ near −3.5 and a small ε₂.", "The remaining notes are on the crystal's structure and ground state.", "The crystal's relaxation began in space group Immm with 4 atoms in the primitive cell, and ended within 0.03 Å of the higher symmetry of space group I4/mmm.", "Another structure of this formula, one built by analogy with a form of MgAu₃, in space group P6_3/mmc, lies 9 meV per atom below the crystal."]}, "run_times": {"this_property": ["r²SCAN single point with independent-particle optics (4 atoms, 1,024 k-points, 53 bands, k·p interpolation between the k-points): 43 s on 4 vCPUs (Intel Xeon)."]}}